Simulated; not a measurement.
{"formula": "Mg2Ni3Al", "space_group": "R-3m", "property": "Bader charges", "method": {"name": "r²SCAN, with Bader's analysis of the density", "program": "our DFT code", "known_error": "In our tests on over 100 crystals, our DFT code's and VASP's mean charges of an element differed by 0.01 e in the median, and by about 0.3 e at most, in perchlorates, where our DFT code's match a calculation with all the electrons."}, "notes": ["A Bader charge is not an oxidation state: in a salt it's usually smaller, and in an alloy it also counts how the atoms share the space.", "Our own script averages the atoms' charges, and gives any maximum of the density on a bond between two like atoms of a non-metal or metalloid to those atoms.", "Electrons between the atoms, as in an electride, count as an atom's unless the density has a maximum there."], "caution": "The crystal's structure or ground state is in some doubt; see the notes after the results.", "structure": {"cell": {"a": 4.979, "c": 11.367}, "sites": [["Mg", "6c", 0, 0, 0.3768], ["Ni", "9d", 0.5, 0, 0.5], ["Al", "3a", 0, 0, 0]], "relaxed_in": "r²SCAN", "starting_structure": "a calculated one from the Alexandria database"}, "values": {"mean_charges_e": {"Mg": 1.58, "Ni": -1.52, "Al": 1.42}, "mean_basin_volumes_Å3": {"Mg": 5.8, "Ni": 20.3, "Al": 8.9}}, "ground_state": {"method": "r²SCAN", "program": "our DFT code", "energy_above_hull_meV_per_atom": 6, "magnetic_order": "none"}, "notes_on_the_results": {"notes": ["The remaining notes are on the crystal's structure and ground state.", "The crystal lies 6 meV per atom above another structure of this formula, one from OQMD in space group P6_3/mmc."]}, "run_times": {"this_property": ["Our DFT code, r²SCAN single point with Bader charges (6 atoms, 11×11×11 k-mesh): 19 s on 4 vCPUs (AMD EPYC)."]}}